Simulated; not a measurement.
{"formula": "SrAl2Te2Se2", "space_group": "Cccm", "property": "band gap", "method": {"name": "HSE06, without phonons or spin–orbit coupling, but for the values that name the coupling", "program": "dft", "known_error": "In our tests on 150 semiconductors to which it gave 1 to 4 eV, HSE06 missed the measured gap by 0.3 eV on average, and was up to about 1 eV too narrow in ionic ones."}, "notes": ["The change that spin–orbit coupling makes to the gap is from HSE06 made self-consistent with it.", "In our tests on 16 gaps under 4 eV, HSE06 with the coupling was 0.2 eV narrower than measured on average, and it can be 1 eV narrower in an ionic crystal.", "Coordinates of k are in the reciprocal axes of the conventional cell."], "values": {"band_gap_eV": 2.9, "gap_type": "indirect", "valence_top_at": "zone-boundary point k = (0, 0, 0.5)", "conduction_bottom_at": "zone-boundary point k = (0, 1, 0)", "least_direct_gap_eV": 3.32, "least_direct_gap_at": "zone-boundary point k = (0, 1, 0)", "band_gap_with_spin_orbit_eV": 2.83, "least_direct_gap_with_spin_orbit_eV": 3.3}, "structure": {"cell": {"a": 6.496, "b": 11.502, "c": 11.281}, "sites": [["Sr", "4a", 0, 0, 0.25], ["Al", "8l", 0.0169, 0.2553, 0], ["Te", "8l", 0.2449, 0.9217, 0], ["Se", "8k", 0.25, 0.25, 0.1651]], "relaxed_in": "r²SCAN+rVV10", "starting_structure": "a calculated one, made by putting other elements into a structure from the Materials Project or the Crystallography Open Database and relaxing it with the learned potential PET-OMat"}, "ground_state": {"method": "r²SCAN+rVV10", "program": "dft", "energy_above_hull_meV_per_atom": 27, "band_gap_eV": 2.5, "band_gap_with_spin_orbit_eV": 2.44, "magnetic_order": "none"}, "run_times": {"this_property": ["HSE06 single point with band energies, 2 runs (14 atoms): 24 s (24 k-points, bands at 6 k-points) and 27 s (12 k-points, bands at 1 k-point) on 16 vCPUs (AMD EPYC).", "HSE06+SOC single point with band energies (14 atoms, 12 k-points, bands at 1 k-point): 3.2 min on 32 vCPUs (AMD EPYC).", "Together these used 1.9 vCPU-hours."]}}